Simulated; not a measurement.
{"formula": "NH4AuI3", "space_group": "P-1", "property": "plasma frequency and Fermi velocity", "method": {"name": "r²SCAN+rVV10", "program": "The DFT code and BoltzTraP2 26.3.1", "known_error": "In our tests on 28 metals, its plasma frequencies missed the measured ones by 13% in the median and were mostly too high, most of all in the magnets Fe and FeSn, at 1.7 and 2.6 times the measured."}, "notes": ["BoltzTraP2 interpolated the bands from 16644 irreducible k-points. The sums over the Fermi surface are at 300 K, without spin–orbit coupling. The plasma frequency is Drude's, unscreened. All electrons are taken to have one mean free path λ, which isn't calculated. Correlations that make electrons heavier are left out."], "caution": "Some of these results are doubtful; see the notes after them.", "structure": {"cell": {"a": 4.718, "b": 7.266, "c": 11.226, "alpha": 89.81, "beta": 89.9, "gamma": 87.06}, "sites": [["N", "2i", 0.1655, 0.5491, 0.2492], ["H", "2i", 0.0479, 0.5877, 0.1748], ["H", "2i", 0.0514, 0.5881, 0.3244], ["H", "2i", 0.2017, 0.4082, 0.2495], ["H", "2i", 0.3521, 0.6148, 0.2479], ["Au", "1a", 0, 0, 0], ["Au", "1b", 0, 0, 0.5], ["I", "2i", 0.0111, 0.058, 0.2517], ["I", "2i", 0.3295, 0.2822, 0.5246], ["I", "2i", 0.3297, 0.2812, 0.9756]], "relaxed_in": "r²SCAN+rVV10", "starting_structure": "a calculated one from the Alexandria database"}, "values": {"plasma_frequency_eV": 2.45, "rms_fermi_velocity_1e5_m_per_s": 8.41, "resistivity_times_mean_free_path_1e-16_ohm_m2": 70.3, "lowest_plasma_frequency_eV": 0.16, "highest_plasma_frequency_eV": 4.06, "resistivity_times_mean_free_path_along_best_axis_1e-16_ohm_m2": 26.0, "resistivity_times_mean_free_path_along_worst_axis_1e-16_ohm_m2": null}, "ground_state": {"method": "r²SCAN+rVV10", "program": "dft", "energy_above_hull_meV_per_atom": 8, "magnetic_order": "none"}, "notes_on_the_results": {"notes": ["The plasma frequency is 4.06 eV along c, 1.21 along [110] and 0.16 at 24° from [1−10], with a root mean square of 2.45. On their own k-mesh, these sums have 0.069 states per eV and atom at the Fermi level.", "The resistivity times λ is 26.0 × 10⁻¹⁶ Ω m² along c, 241 along [110] and 12000 at 24° from [1−10], with a harmonic mean of 70.3. A product of over 999 isn't given as a value, since it is only rough, and the k-mesh's noise can make it far too low.", "A plasma frequency under 0.2 eV may be mostly the k-mesh's noise.", "Its free electrons move almost only along one direction. Such a metal often opens a gap by a Peierls distortion, which needs a larger cell or less symmetry than the relaxation allows.", "The remaining notes are on the crystal's structure and ground state.", "The crystal's structure is within 0.1 Å of space group P2_1/m.", "The crystal's relaxation began in space group P1 with 18 atoms in the primitive cell, and ended within 0.03 Å of the higher symmetry of space group P-1.", "The ground state's bands, in r²SCAN+rVV10, touch or overlap only slightly, and that functional can close a real gap."]}, "run_times": {"this_property": ["r²SCAN+rVV10 single point with band energies, 25 runs (18 atoms, 120 k-points): from 16 s (bands at 281 k-points) to 4.2 min (bands at 1,515 k-points) on 16 vCPUs, summing to 28 min.", "BoltzTraP2, band interpolation and Boltzmann transport, 4 runs (18 atoms, 2 bands): from 2 s (106 irreducible k-points) to 20 s (2,082 irreducible k-points) on 4 vCPUs (AMD EPYC), summing to 28 s.", "BoltzTraP2, band interpolation and Boltzmann transport, 2 runs (18 atoms, 2 bands): 73 s (6,062 irreducible k-points) and 18 min (16,644 irreducible k-points) on 32 vCPUs (AMD EPYC).", "Together these used 18 vCPU-hours."]}}